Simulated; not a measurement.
{"formula": "Zn2AlO2N", "space_group": "Cmc2_1", "property": "quasiparticle band gap", "method": {"name": "G₀W₀ from r²SCAN with the DFT code's correction for the incomplete basis and the self-energy's off-diagonal terms, without phonons or spin–orbit coupling, but for the values that name the coupling", "program": "The DFT code, with the basis correction and the off-diagonal terms from", "known_error": "In our tests on 8 compounds of Zn, G₀W₀ from r²SCAN with the basis correction and the self-energy's diagonal alone missed 4 measured band gaps by 0.3 eV on average (by 11% in the median) and by 0.6 at worst, and was too wide in 3 and too narrow in 1. It lay from 0.13 eV below to 1.20 eV above the 4 measured optical gaps, which excitons can lower, and differed from them by 18% in the median. Spin–orbit coupling was included in those tests. This record also has the off-diagonal terms, which usually narrow the gaps of Zn's oxides. With them and with spin–orbit coupling, in 3 compounds of Zn, G₀W₀ from r²SCAN missed 3 measured band gaps by 0.2 eV on average (by 9% in the median) and by 0.3 at worst, and was too wide in 2 and too narrow in 1."}, "notes": ["For the gap with spin–orbit coupling, each band edge is moved as the coupling moves it in r²SCAN.", "Excitons absorb light below this gap: by some tens of meV in a covalent semiconductor, by up to several tenths of an eV in an oxide, and by 1 to 4 eV where molecular ions or separate groups, such as NO₂⁻ or VO₄³⁻, hold them."], "values": {"band_gap_eV": 3.99, "gap_type": "direct", "valence_top_at": "Γ", "conduction_bottom_at": "Γ", "least_direct_gap_eV": 3.99, "numerical_error_eV": 0.25, "quasiparticle_weight_at_valence_top": 0.78, "quasiparticle_weight_at_conduction_bottom": 0.83, "gap_between_the_same_states_in_r²SCAN_eV": 2.3, "gap_between_the_same_states_with_bare_exchange_eV": 10.9, "band_gap_with_spin_orbit_eV": 3.99, "least_direct_gap_with_spin_orbit_eV": 3.99}, "structure": {"cell": {"a": 9.463, "b": 5.531, "c": 5.169}, "sites": [["Zn", "8b", 0.1594, 0.1751, 0], ["Al", "4a", 0, 0.3406, 0.4963], ["O", "8b", 0.1551, 0.1761, 0.6045], ["N", "4a", 0, 0.3548, 0.1405]], "relaxed_in": "r²SCAN", "starting_structure": "a calculated one from the Alexandria database"}, "ground_state": {"method": "r²SCAN", "program": "dft", "energy_above_hull_meV_per_atom": 10, "band_gap_eV": 2.3, "magnetic_order": "none"}, "notes_on_the_results": {"notes": ["On 60 k-points, with the screening and the empty bands cut off at 100 eV, G₀W₀'s gap is an unconverged 3.62 eV between the two states that form the edges with the basis correction, but before the bands mix. Extrapolating the mesh, from 32 and 60 points, changes that by 0.00 eV. The DFT code's own correction for the incomplete basis, taken from two further runs on that finer mesh, one without it and one with it and with the program's own choice of bands and screening cutoff, changes it by +0.43 eV. The self-energy's off-diagonal terms, which let the bands mix, are from one more run on that mesh, and change the gap by −0.06 eV. The numerical error is about ±0.25 eV, mostly from the basis. The basis's share of that error isn't measured for this crystal, but is taken as 40% of the correction, and at least 0.25 eV. That of the mixing isn't estimated, and is left out.", "Where r²SCAN mixes Zn's filled 3d levels into the valence top, the off-diagonal terms can undo part of that and raise the top, though no second code has checked by how much.", "The weights Z, the gaps between the same states and any remark on the bands' order are for the states before they mix.", "The compact d levels of Zn converge very slowly with the basis in GW, so where they form a band edge, the gap rests on the DFT code's correction for that basis, and may be off by a few tenths of an eV. Its accuracy isn't established for Zn, where the error may be larger.", "Spin–orbit coupling changes r²SCAN's gap by under 0.02 eV.", "The quasiparticle equation is linearised, but for the off-diagonal terms' effect, which is the difference between its roots with and without them. The weights Z are from the runs without the basis correction.", "The DFT code gives the quasiparticle levels and their correction for the basis, and our own scripts extrapolate them in k-points and interpolate them onto a denser mesh of k-points."]}, "run_times": {"this_property": ["G₀W₀@r²SCAN quasiparticle energies with their ground state (12 atoms, 32 k-points, 351 bands, 100 eV screening cutoff): 27 s on 4 vCPUs (AMD EPYC).", "G₀W₀@r²SCAN quasiparticle energies with their ground state (12 atoms, 60 k-points, 351 bands, 100 eV screening cutoff): 22 s on 16 vCPUs (AMD EPYC).", "r²SCAN single point with band energies, 2 runs (12 atoms, 72 k-points): 6 s (bands at 1 k-point) and 8 s (bands at 21 k-points) on 4 vCPUs (AMD EPYC).", "G₀W₀@r²SCAN quasiparticle energies without the basis correction, with their ground state (12 atoms, 60 k-points, 351 bands, 100 eV screening cutoff): 2.1 min on 4 vCPUs (Intel Xeon).", "G₀W₀@r²SCAN quasiparticle energies with the basis correction, with their ground state (12 atoms, 60 k-points, 236 bands, 100 eV screening cutoff): 2.4 min on 4 vCPUs (Intel Xeon).", "G₀W₀@r²SCAN quasiparticle energies with the basis correction and off-diagonal terms, with their ground state (12 atoms, 60 k-points, 236 bands, 100 eV screening cutoff): 2.5 min on 4 vCPUs (Intel Xeon).", "r²SCAN+SOC single point with band energies (12 atoms, 72 k-points, with a search for the band edges over many further k-points): 7 s on 16 vCPUs (AMD EPYC).", "Together these used 38 vCPU-minutes."]}}